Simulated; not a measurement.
{"formula": "Mg3Pd3Au2", "space_group": "Pmmm", "property": "optical response and colour of a metal", "method": {"name": "r²SCAN", "program": "dft", "known_error": "In our tests on 21 metals, its reflectance near 633 nm missed the measured one by 4 percentage points in the median, but by 19 to 28 in copper, TiN and AuAl₂, and in an earlier test by 38 in VN."}, "notes": ["The spectrum is that of independent particles, without local fields or spin–orbit coupling. The free electrons' damping isn't calculated, but taken as 0.1 eV. The transitions between bands are smeared by 0.1 eV, and their lifetimes, which would smooth peaks and dips, are left out.", "A reflectance is a flat surface's at normal incidence, and the colour is that of its mirror reflection in daylight. They and ε are means over polarisations. The film is free-standing and has that mean ε, and the sunlight is AM1.5G. The sphere is far smaller than the wavelength, and a value for a range is a mean over photon energy.", "r²SCAN puts the filled d bands of Au too high, so any transitions from them begin too low, in a true metal by some tenths of an eV.", "The lowest plasmon is taken as the first energy at which ε₁ rises through zero with an ε₂ under 2, or under 5 if that zero is sharp."], "structure": {"cell": {"a": 3.901, "b": 4.106, "c": 8.063}, "sites": [["Mg", "1a", 0, 0, 0], ["Mg", "2r", 0, 0.5, 0.2738], ["Pd", "1c", 0, 0, 0.5], ["Pd", "1f", 0.5, 0.5, 0], ["Pd", "1h", 0.5, 0.5, 0.5], ["Au", "2s", 0.5, 0, 0.2495]], "relaxed_in": "r²SCAN", "starting_structure": "a calculated one from the Alexandria database"}, "values": {"unscreened_plasma_energy_of_free_electrons_eV": 5.56, "least_unscreened_plasma_energy_over_polarisations_eV": 4.98, "polarisation_of_plasmon_and_onset": "along a", "lowest_plasmon_eV": null, "interband_onset_eV": null, "reflectance_percent": {"450 nm": 58, "550 nm": 61, "633 nm": 67, "650 nm": 68}, "permittivity_at_633_nm": {"ε1": -11, "ε2": 15}, "interband_ε2": {"0.5 eV": 54, "0.75 eV": 35, "1 eV": 36, "1.25 eV": 35, "1.5 eV": 28, "2 eV": 14, "3 eV": 8.4, "5 eV": 4.9}, "plasmonic_quality_−ε1/ε2_at_633_nm": 0.73, "colour_CIELAB": {"L*": 83, "a*": 2, "b*": 4, "C*": 5}, "sunlight_absorbed_by_an_opaque_piece_percent": 32, "daylight_through_a_10_nm_film_percent": 29, "width_of_hyperbolic_range_eV": 0.0, "absorption_of_a_small_sphere_in_water_um2_per_um3": {"400 to 700 nm": 22, "700 to 1350 nm": 3.9}, "mean_interband_ε2_from_800_to_2500_nm": 36}, "ground_state": {"method": "r²SCAN", "program": "dft", "energy_above_hull_meV_per_atom": 11, "magnetic_order": "none"}, "notes_on_the_results": {"notes": ["The free electrons' plasma energy is 5.56 eV (6.1 along a, 5.0 along b and 5.5 along c). The plasmon is given for light polarised along a, where the crystal conducts best. That polarisation's ε₁ first rises through zero at 8.23 eV, but with an ε₂ of 2.4 that is too damped to count as a plasmon. With such a loss a zero counts only if its width is under a fifth of its energy, and this one's width is 5.53 eV. That polarisation has no plasmon up to 24 eV.", "For light polarised along a, the ε₂ of the transitions between bands is already over 1 at 0.3 eV, the lowest energy that is looked at, so no onset is given.", "At 633 nm, depending on the polarisation, it reflects 72% along a, 67% along b and 63% along c, a contrast of 8 points by the unrounded values.", "The absorption of a small sphere of it in water has no strong, clear peak between 0.5 and 5 eV, but rises to 90 μm² per μm³ by 5 eV. The sphere's plasmon needs ε₁ near −3.5 and a small ε₂.", "From 0.84 eV to 1.17 eV, ε₁ is negative for one polarisation and positive for another, and that is the widest of several such stretches. But to count as hyperbolic it has to be larger in size than ε₂ in both, and no such range is 0.05 eV wide. Within that stretch it comes nearest at 0.96 eV, where ε is −22 + 33i along a, 3.5 + 41i along b and −35 + 44i along c."]}, "run_times": {"this_property": ["r²SCAN single point with independent-particle optics (8 atoms, 448 k-points, 55 empty bands): 20 min on 4 vCPUs (AMD EPYC)."]}}